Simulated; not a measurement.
{"material": "amorphous SiO₂/largely crystalline HfO₂ with an oxide layer of 75% Ga and 25% Pr", "family": "dipole layers between amorphous silica and largely crystalline hafnia", "design": {"dopant": "Ga", "codopant": "Pr", "share": 25}, "added_cations_1e14_per_cm2": {"Ga": 5.44, "Pr": 1.81}, "method": "Learned potentials made this structure. NEP89 quenched the two films, and PET-MAD relaxed them, and then, with every mass set to 25 u, melted the middle of the stack at 5000 K, held it at 3200 K for 4.5 ps, cooled it to 1400 K in 9 ps and then to 100 K, and relaxed it. r²SCAN in our DFT code at 500 eV (PAW, Γ point, dipole correction) then relaxed it for up to 12 steps, towards 0.12 eV/Å. Atoms tagged 0 stayed where the potentials put them, and those tagged 2 moved as one body. The undoped stacks' and crystalline oxides' values were calculated beforehand in our DFT code, with the same PAW files. A threshold shift is the vacuum step of a blank, which is the same stack with a layer of HfO₂, less this stack's. The learned potential is poor for open 4f shells, so it melted La in place of Pr, and only the DFT relaxation tells the two apart. There Pr is trivalent, with its 4f electrons held in the core, so their levels are left out of the gap.", "check_against_measurements": "This method missed its check: for six elements, differences between mean shifts were 0.32 V off, where 0.25 was allowed and predicting no change gives 0.44. That supports a large change's direction, and not its size. The other quantities are unchecked. No measured shift was compared for Ga. No measured shift was compared for Pr.", "limits": "There is no silicon channel, gate metal or fixed charge, and the layer was put at the interface by hand. The potentials have no explicit long-range electrostatics. PET-MAD's energies favour large dipoles more than r²SCAN's do, so it probably exaggerates differences between layers. The slab's free faces can set its gap. The melt's height is fixed by an assumed volume for each oxide, which the added thickness mostly repeats.", "note": "This is one small glass. Its step scatters from glass to glass by 0.6 to 1.2 V, depending on the layer, so only the mean of many is a prediction. A state's shares are as our DFT code divides it among the atoms, and another division would give other shares.", "caution": "Some of these results are doubtful; see the notes after them.", "zero_of_the_shifts": "The blank only adds HfO₂ to HfO₂, which should shift nothing, yet its vacuum step lies 0.26 ± 0.05 V from that of the stack with no layer, for an unknown cause. So the zero of these shifts is unsure by about that much, and those from the blank were mostly more negative than the measured ones. This layer's mean shift is negative from the blank and positive from the stack with no layer, so the calculation doesn't show which way it moves a threshold.", "threshold_shift_of_all_cells_V": {"mean": -0.034, "standard_error": 0.068, "cells": 127, "mean_from_the_stack_with_no_layer": 0.227}, "r2SCAN": {"vacuum_step_hafnia_less_silica_eV": -2.146, "slab_gap_eV": 3.401, "highest_filled_state_shares": {"Si": 0.03, "O": 0.96, "Hf": 0.0, "Pr": 0.01, "Ga": 0.0}, "lowest_empty_state_shares": {"Si": 0.0, "O": 0.43, "Hf": 0.26, "Pr": 0.3, "Ga": 0.01}, "threshold_shift_V": 0.727, "largest_force_left_eV_per_angstrom": 0.074, "dopants": {"Ga": {"effective_coordination_number": 3.92, "oxygen_bond_angstrom": 1.854, "share_of_its_oxygens_on_Si": 0.4, "share_of_its_oxygens_on_Hf": 0.5}, "Pr": {"effective_coordination_number": 6.23, "oxygen_bond_angstrom": 2.495, "share_of_its_oxygens_on_Si": 0.36, "share_of_its_oxygens_on_Hf": 0.64}}, "Si_O_Si_bridges": 39, "oxygens_on_one_Si": 18, "O_O_bonds": 0}, "structure_from_the_learned_potentials": {"cell_angstrom": [10.5, 10.5, 29.0], "elements": "Si O O Si Si Si Si O O Si Si O Si O O O O O O Si O O Si O O O O Si O Si O Si O O O O O O Si O O O Si O Si O Si Si O Si O Si Si O O Si O O O O O O O Si O Si O O O O O O O O O Hf Hf Hf O O O Hf O Hf O Hf O Hf Hf Hf O O O Hf O O Hf Hf O O Hf Hf O O O Hf O O Hf O O Hf O O O O O Hf Hf O O Hf O O Hf O O Hf Hf O O O O O O O O O O O Hf O O O O O O O Pr O Ga Ga O Pr O Ga Ga O O O Ga O Ga O", "tags": "00011000001101010111011001100101111101110100111110001101111001001010101012121222221222212211211211212121112211121121212211221222211121121121112211111111111111111111", "positions_angstrom": [[0.76, 0.581, 6.029], [4.452, 4.374, 8.195], [8.65, 3.185, 6.918], [5.327, 3.596, 11.477], [9.77, 4.814, 10.652], [4.683, 7.5, 6.729], [5.706, 1.906, 6.122], [0.191, 9.733, 6.736], [2.17, 0.05, 5.377], [8.631, 1.666, 6.329], [6.534, 6.425, 10.813], [5.043, 6.696, 10.217], [9.533, 9.768, 7.879], [8.394, 9.075, 13.427], [4.379, 6.017, 6.116], [9.35, 3.508, 11.536], [1.183, 1.844, 6.955], [1.898, 10.008, 10.4], [8.843, 5.925, 11.386], [8.881, 10.31, 12.431], [5.341, 3.475, 5.857], [5.768, 10.418, 9.667], [7.699, 2.134, 15.612], [3.704, 10.429, 7.632], [3.813, 7.754, 8.085], [3.637, 1.317, 9.737], [0.835, 5.279, 10.874], [9.352, 4.511, 7.522], [2.787, 3.875, 6.218], [4.286, 10.498, 13.236], [4.206, 8.718, 5.738], [9.781, 4.935, 18.802], [10.085, 10.114, 9.323], [0.249, 5.578, 19.914], [10.231, 3.524, 18.252], [7.866, 0.172, 11.228], [7.197, 1.58, 5.579], [6.69, 7.215, 12.227], [3.261, 4.27, 9.28], [6.432, 4.789, 11.236], [8.646, 0.603, 7.572], [3.942, 3.862, 10.678], [1.56, 3.396, 7.166], [2.054, 3.38, 8.711], [3.638, 7.03, 9.558], [3.937, 9.052, 13.867], [1.29, 6.828, 11.133], [2.497, 0.946, 10.857], [2.773, 7.489, 10.855], [7.62, 7.162, 7.877], [9.89, 1.242, 5.336], [4.726, 0.668, 8.662], [6.313, 0.564, 11.07], [3.219, 0.703, 12.291], [8.622, 8.436, 7.874], [0.45, 9.328, 10.391], [7.342, 6.819, 9.442], [6.029, 2.167, 11.091], [8.437, 0.704, 15.848], [9.582, 4.357, 9.118], [0.354, 4.46, 6.887], [0.42, 7.754, 10.078], [4.675, 0.869, 5.402], [4.265, 4.461, 6.571], [10.174, 9.496, 11.82], [3.661, 10.243, 6.007], [2.701, 5.766, 9.179], [8.454, 5.859, 7.293], [0.989, 7.156, 12.662], [5.608, 1.663, 7.739], [2.984, 3.442, 15.262], [6.298, 7.531, 6.99], [0.058, 3.53, 13.842], [6.672, 1.571, 23.662], [0.129, 0.105, 18.046], [5.234, 1.57, 22.136], [3.99, 10.238, 19.458], [10.49, 5.066, 22.132], [6.347, 10.319, 21.849], [9.117, 5.064, 23.6], [3.821, 6.826, 21.656], [10.484, 1.57, 22.133], [5.092, 1.401, 20.045], [5.232, 8.572, 22.141], [3.819, 10.323, 21.653], [7.82, 10.319, 23.234], [9.079, 3.31, 21.648], [4.164, 9.021, 15.828], [7.822, 6.818, 23.234], [7.823, 3.315, 23.232], [6.831, 6.486, 14.871], [5.807, 6.69, 18.107], [3.861, 8.575, 23.614], [1.016, 7.462, 18.871], [6.267, 9.087, 15.47], [9.073, 6.82, 21.649], [1.032, 2.005, 18.363], [9.262, 10.431, 19.49], [1.42, 8.57, 23.661], [2.631, 10.016, 16.48], [2.57, 6.82, 23.238], [4.176, 6.886, 19.458], [6.356, 3.318, 21.84], [5.269, 8.539, 20.044], [6.271, 1.759, 16.421], [4.078, 3.107, 19.516], [1.106, 3.318, 21.841], [6.678, 5.066, 23.661], [3.082, 5.001, 16.684], [7.798, 1.139, 18.708], [4.709, 5.071, 20.082], [2.572, 3.318, 23.235], [2.673, 3.552, 18.089], [10.161, 8.547, 19.945], [1.099, 6.82, 21.848], [8.002, 9.134, 18.299], [1.097, 10.321, 21.847], [7.486, 3.068, 18.334], [2.568, 10.321, 23.238], [9.113, 8.57, 23.604], [9.695, 6.24, 17.792], [6.945, 10.304, 17.019], [3.863, 1.57, 23.61], [3.828, 3.316, 21.652], [4.958, 2.874, 14.842], [6.348, 6.821, 21.85], [1.426, 5.067, 23.661], [10.484, 8.571, 22.134], [5.239, 5.067, 22.137], [0.714, 8.072, 16.978], [3.959, 7.034, 16.126], [4.503, 0.935, 14.55], [9.069, 10.321, 21.647], [2.681, 8.538, 19.396], [10.398, 1.522, 20.031], [6.673, 8.569, 23.664], [2.715, 1.298, 19.232], [5.016, 9.949, 17.681], [1.42, 1.573, 23.662], [1.176, 5.133, 16.013], [0.754, 10.177, 16.148], [1.325, 1.987, 11.186], [3.866, 5.069, 23.606], [9.113, 1.565, 23.607], [9.44, 1.11, 13.141], [5.029, 4.58, 16.091], [9.532, 6.723, 14.592], [8.199, 4.776, 19.245], [8.308, 4.892, 13.366], [2.614, 6.192, 18.374], [1.142, 3.311, 15.212], [10.206, 8.092, 13.476], [0.439, 9.382, 14.481], [7.672, 7.195, 19.514], [0.902, 1.81, 16.291], [10.481, 6.562, 16.093], [6.882, 8.061, 13.875], [5.66, 10.333, 12.375], [7.108, 2.804, 14.269], [4.912, 3.587, 13.037], [0.01, 2.382, 12.368], [8.255, 3.369, 16.525], [5.736, 6.285, 16.277], [5.631, 3.413, 18.405]]}, "structure_after_r2SCAN": {"cell_angstrom": [10.5, 10.5, 29.0], "elements": "Si O O Si Si Si Si O O Si Si O Si O O O O O O Si O O Si O O O O Si O Si O Si O O O O O O Si O O O Si O Si O Si Si O Si O Si Si O O Si O O O O O O O Si O Si O O O O O O O O O Hf Hf Hf O O O Hf O Hf O Hf O Hf Hf Hf O O O Hf O O Hf Hf O O Hf Hf O O O Hf O O Hf O O Hf O O O O O Hf Hf O O Hf O O Hf O O Hf Hf O O O O O O O O O O O Hf O O O O O O O Pr O Ga Ga O Pr O Ga Ga O O O Ga O Ga O", "tags": "00011000001101010111011001100101111101110100111110001101111001001010101012121222221222212211211211212121112211121121212211221222211121121121112211111111111111111111", "positions_angstrom": [[0.76, 0.581, 6.029], [4.452, 4.374, 8.195], [8.65, 3.185, 6.918], [5.433, 3.593, 11.39], [9.824, 4.802, 10.646], [4.683, 7.5, 6.729], [5.706, 1.906, 6.122], [0.191, 9.733, 6.736], [2.17, 0.05, 5.377], [8.631, 1.666, 6.329], [6.524, 6.454, 10.778], [5.059, 6.63, 10.122], [9.533, 9.768, 7.879], [8.528, 9.039, 13.309], [4.379, 6.017, 6.116], [9.446, 3.487, 11.537], [1.183, 1.844, 6.955], [2.001, 9.97, 10.319], [8.956, 5.918, 11.445], [8.991, 10.297, 12.32], [5.341, 3.475, 5.857], [5.811, 10.405, 9.623], [8.002, 2.093, 15.436], [3.704, 10.429, 7.632], [3.813, 7.754, 8.085], [3.702, 1.321, 9.776], [0.898, 5.236, 10.852], [9.352, 4.511, 7.522], [2.787, 3.875, 6.218], [4.501, 10.47, 13.197], [4.206, 8.718, 5.738], [10.142, 4.898, 18.724], [10.146, 10.099, 9.301], [0.625, 5.5, 19.844], [10.569, 3.5, 18.119], [8.008, 0.173, 11.093], [7.197, 1.58, 5.579], [6.656, 7.401, 12.072], [3.268, 4.263, 9.28], [6.484, 4.843, 11.258], [8.646, 0.603, 7.572], [4.004, 3.872, 10.663], [1.56, 3.396, 7.166], [2.054, 3.38, 8.711], [3.645, 7.01, 9.534], [4.351, 8.973, 13.808], [1.342, 6.788, 11.107], [2.59, 0.871, 10.884], [2.83, 7.456, 10.868], [7.62, 7.162, 7.877], [9.89, 1.242, 5.336], [4.726, 0.668, 8.662], [6.461, 0.621, 10.944], [3.296, 0.525, 12.313], [8.622, 8.436, 7.874], [0.548, 9.302, 10.326], [7.391, 6.81, 9.445], [6.191, 2.228, 10.886], [8.745, 0.669, 15.719], [9.582, 4.357, 9.118], [0.354, 4.46, 6.887], [0.492, 7.723, 10.044], [4.675, 0.869, 5.402], [4.265, 4.461, 6.571], [10.329, 9.515, 11.776], [3.661, 10.243, 6.007], [2.693, 5.758, 9.163], [8.454, 5.859, 7.293], [1.026, 7.096, 12.64], [5.608, 1.663, 7.739], [3.248, 3.449, 15.177], [6.298, 7.531, 6.99], [0.21, 3.487, 13.842], [7.077, 1.56, 23.561], [0.485, 0.101, 17.946], [5.639, 1.559, 22.035], [4.371, 10.232, 19.366], [10.894, 5.054, 22.031], [6.751, 10.308, 21.748], [9.522, 5.053, 23.499], [4.225, 6.814, 21.556], [10.889, 1.558, 22.032], [5.475, 1.389, 19.951], [5.636, 8.56, 22.041], [4.223, 10.312, 21.553], [8.224, 10.307, 23.133], [9.483, 3.298, 21.548], [4.512, 9.015, 15.785], [8.227, 6.806, 23.134], [8.227, 3.303, 23.131], [7.008, 6.429, 14.67], [6.199, 6.676, 17.99], [4.266, 8.564, 23.513], [1.402, 7.43, 18.797], [6.606, 9.043, 15.425], [9.477, 6.808, 21.549], [1.414, 1.996, 18.259], [9.643, 10.424, 19.388], [1.825, 8.559, 23.56], [2.957, 9.995, 16.385], [2.974, 6.808, 23.138], [4.575, 6.873, 19.344], [6.76, 3.307, 21.74], [5.681, 8.519, 19.945], [6.617, 1.747, 16.33], [4.47, 3.099, 19.412], [1.51, 3.306, 21.74], [7.082, 5.054, 23.561], [3.384, 5.002, 16.588], [8.196, 1.144, 18.58], [5.101, 5.062, 19.98], [2.976, 3.306, 23.134], [3.027, 3.541, 18.012], [10.555, 8.537, 19.854], [1.503, 6.808, 21.747], [8.371, 9.121, 18.229], [1.501, 10.309, 21.747], [7.871, 3.047, 18.123], [2.972, 10.31, 23.137], [9.518, 8.558, 23.504], [10.066, 6.246, 17.767], [7.317, 10.272, 16.932], [4.267, 1.559, 23.51], [4.232, 3.305, 21.552], [5.208, 2.817, 14.766], [6.752, 6.809, 21.75], [1.83, 5.056, 23.56], [10.888, 8.559, 22.033], [5.643, 5.056, 22.036], [1.077, 8.065, 16.923], [4.276, 7.026, 16.094], [4.695, 0.879, 14.542], [9.473, 10.309, 21.546], [3.073, 8.519, 19.309], [10.802, 1.508, 19.934], [7.078, 8.558, 23.563], [3.101, 1.273, 19.117], [5.377, 9.959, 17.589], [1.825, 1.562, 23.562], [1.474, 5.15, 15.929], [1.083, 10.177, 16.056], [1.452, 1.932, 11.242], [4.271, 5.057, 23.505], [9.517, 1.553, 23.506], [9.506, 1.09, 13.081], [5.319, 4.54, 16.012], [9.715, 6.73, 14.635], [8.548, 4.748, 19.112], [8.579, 4.856, 13.426], [2.984, 6.156, 18.316], [1.406, 3.331, 15.137], [10.305, 8.108, 13.448], [0.639, 9.346, 14.439], [8.067, 7.16, 19.406], [1.243, 1.797, 16.194], [10.8, 6.598, 16.033], [6.988, 8.05, 13.741], [5.858, 10.5, 12.322], [7.334, 2.768, 14.129], [5.055, 3.426, 12.955], [0.104, 2.354, 12.348], [8.613, 3.356, 16.292], [6.041, 6.246, 16.172], [6.023, 3.392, 18.312]]}, "notes_on_the_results": {"known_limit": "Where our DFT code holds a lanthanide's 4f shell in the core, it uses pslibrary's PAW files with an added f projector. That projector was set by agreement with VASP, so a repeat in VASP isn't wholly independent. "}, "run_times": ["melt and quench of 2 cells with the learned potential PET-MAD, 64 runs (164 atoms): 2,189 to 5,315 s each on 4 vCPUs (AMD EPYC, Intel Xeon).", "r²SCAN relaxation in our DFT code, 127 runs (164 atoms): 112 to 1,288 s each on 16 vCPUs (AMD EPYC, Intel Xeon).", "HSE06 single point in our DFT code, 4 runs (164 atoms): 423 to 804 s each on 16 vCPUs (AMD EPYC, Intel Xeon).", "r²SCAN relaxation in our DFT code (164 atoms): 599 s on 16 vCPUs (AMD EPYC)."]}